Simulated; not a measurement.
{"formula": "RbAuScTe3", "space_group": "P2_1/m", "property": "Mössbauer parameters", "of": {"nucleus": "197Au"}, "method": {"name": "r²SCAN+rVV10", "program": "dft", "known_error": "Those of linear gold(I) were 11 to 38% too small, and those of square-planar gold(III) up to 1.9 mm/s off, most of all where the measured one is near zero."}, "notes": ["Spin–orbit coupling is left out, which can move the gradients at and beside Au and Te. In our tests it moved some heavy elements' by next to nothing, and Bi's in Bi₂Se₃ by over half."], "structure": {"cell": {"a": 9.559, "b": 4.138, "c": 10.559, "beta": 113.06}, "sites": [["Rb", "2e", 0.2173, 0.25, 0.2569], ["Au", "2e", 0.0767, 0.25, 0.6036], ["Sc", "2e", 0.6781, 0.25, 0.149], ["Te", "2e", 0.1191, 0.25, 0.8737], ["Te", "2e", 0.5384, 0.25, 0.8472], ["Te", "2e", 0.7556, 0.25, 0.4455]], "relaxed_in": "r²SCAN+rVV10", "starting_structure": "a calculated one from the Alexandria database"}, "values": {"sites": {"Au": {"isomer_shift_mm_per_s": null, "quadrupole_splitting_mm_per_s": -1.3, "Vzz_1e21_V_per_m2": -12.2, "asymmetry": 0.13, "Vzz_axis": "towards a neighbouring Te"}}}, "ground_state": {"method": "r²SCAN+rVV10", "program": "dft", "energy_above_hull_meV_per_atom": 56, "magnetic_order": "none"}, "notes_on_the_results": {"notes": ["The parameters are for atoms at rest. Velocities are for the γ ray of 77.3 keV. The splitting has the sign of eQVzz, for the ground level's tabulated quadrupole moment Q of +547 mb (Stone, IAEA, INDC(NDS)-0833, 2021).", "At Au the isomer shift comes out as −0.41 mm/s.", "By Löwdin's projections in the DFT code, Au's d orbitals hold 9.72 electrons, and dxy + dx²−y² − (dxz + dyz)/2 − dz² is −0.04, with z along the axis of Vzz. These counts move charge from anions to cations, so they compare only between sites with like neighbours, and to about 0.03 electron. A positive imbalance makes Vzz more positive, but uneven p orbitals, which aren't counted, often outweigh it.", "The isomer shift is against a source in Pt, from the density at the nucleus by a straight line that is fitted to the measured shifts of 12 sites. It misses those by nearly a fifth of their range, so the shift isn't given as a value."]}, "run_times": {"this_property": ["r²SCAN+rVV10 single point with electric field gradients (12 atoms, 480 k-points): 27 s on 16 vCPUs (Intel Xeon).", "r²SCAN+rVV10 single point with electric field gradients on a coarser k-mesh as a check (12 atoms, 240 k-points): 71 s on 4 vCPUs (Intel Xeon).", "r²SCAN+rVV10 single point (12 atoms, 240 k-points): 36 s on 16 vCPUs (Intel Xeon).", "Together these used 22 vCPU-minutes."]}}